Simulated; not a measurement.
{"formula": "Pb2BiInS5", "space_group": "Cmc2_1", "property": "electric field gradients and quadrupole couplings", "method": {"name": "r²SCAN+rVV10", "program": "dft", "known_error": "In our tests on 74 crystals, 83 quadrupole couplings of various elements lay typically 10% from the measured ones, and within 25% four times in five, though small ones can be far off."}, "notes": ["The gradients are for atoms at rest. Vzz is the tensor's principal value of largest size. A coupling is the size of eQVzz/h, for the isotope's tabulated quadrupole moment Q (Stone, IAEA, INDC(NDS)-0833, 2021, and for Bi arXiv:2503.19488). A site's number counts its element's sites in the structure's order. The gradients are calculated with harder PAW data than usual, which can change the gradients at elements other than Bi by about a tenth.", "Spin–orbit coupling is left out, which can move the gradients at and beside Pb, Bi and In. In our tests it moved some heavy elements' by next to nothing, and Bi's in Bi₂Se₃ by over half.", "The remaining notes are on the crystal's structure and ground state.", "Without spin–orbit coupling, the gap in r²SCAN+rVV10 of a compound of Pb, Bi or Po can be far wider than the real one, as it is in PbTe and Bi₂Te₃.", "With spin–orbit coupling a gap in r²SCAN+rVV10 is usually too narrow, so it needn't be nearer the real one than the gap without."], "caution": "Some of these results are doubtful; see the notes after them.", "structure": {"cell": {"a": 4.024, "b": 17.675, "c": 12.509}, "sites": [["Pb", "4a", 0, 0.1172, 0], ["Pb", "4a", 0, 0.1274, 0.3648], ["Bi", "4a", 0, 0.2132, 0.6541], ["In", "4a", 0, 0.4518, 0.2351], ["S", "4a", 0, 0.0433, 0.6199], ["S", "4a", 0, 0.2836, 1.0016], ["S", "4a", 0, 0.3184, 0.3112], ["S", "4a", 0, 0.3638, 0.6645], ["S", "4a", 0, 0.4841, 0.9055]], "relaxed_in": "r²SCAN+rVV10", "starting_structure": "a calculated one from the Alexandria database"}, "values": {"sites": {"Pb1": {"Vzz_1e21_V_per_m2": -9.4, "asymmetry": 0.59}, "Pb2": {"Vzz_1e21_V_per_m2": 22.5, "asymmetry": 0.04}, "Bi": {"Vzz_1e21_V_per_m2": 5.62, "asymmetry": 0.85, "Vzz_axis": "at 67° to its shortest bond (to S)", "isotope": "209Bi", "quadrupole_coupling_size_MHz": 57.3, "highest_NQR_line_MHz": 8.96}, "In": {"Vzz_1e21_V_per_m2": 8.7, "asymmetry": 0.88, "isotope": "115In", "quadrupole_coupling_size_MHz": 162, "highest_NQR_line_MHz": 25.3}, "S1": {"Vzz_1e21_V_per_m2": 6.26, "asymmetry": 0.82, "isotope": "33S", "quadrupole_coupling_size_MHz": 10.5, "highest_NQR_line_MHz": 5.81}, "S2": {"Vzz_1e21_V_per_m2": -5.07, "asymmetry": 0.44, "isotope": "33S", "quadrupole_coupling_size_MHz": 8.52, "highest_NQR_line_MHz": 4.39}, "S3": {"Vzz_1e21_V_per_m2": -1.73, "asymmetry": 0.84, "isotope": "33S", "quadrupole_coupling_size_MHz": 2.91, "highest_NQR_line_MHz": 1.62}, "S4": {"Vzz_1e21_V_per_m2": 2.84, "asymmetry": 0.54, "isotope": "33S", "quadrupole_coupling_size_MHz": 4.76, "highest_NQR_line_MHz": 2.49}, "S5": {"Vzz_1e21_V_per_m2": 5.29, "asymmetry": 0.11, "isotope": "33S", "quadrupole_coupling_size_MHz": 8.88, "highest_NQR_line_MHz": 4.45}}}, "ground_state": {"method": "r²SCAN+rVV10", "program": "dft", "energy_above_hull_meV_per_atom": 18, "magnetic_order": "none"}, "notes_on_the_results": {"notes": ["By Löwdin's projections, Bi's p orbital along the axis of Vzz holds 0.71 electrons, and the two across it 0.72 each on average. These counts move charge from anions to cations, so they compare only between sites with like neighbours, and to about 0.03 electron. In our tests an imbalance of under 0.2 electron followed the gradient poorly.", "Where the asymmetry is near 1, Vzz's sign and axis say little."]}, "run_times": {"this_property": ["r²SCAN+rVV10 single point with electric field gradients (18 atoms, 120 k-points, 800 eV cutoff): 1.8 min on 16 vCPUs (Intel Xeon).", "r²SCAN+rVV10 single point (18 atoms, 120 k-points): 36 s on 16 vCPUs (Intel Xeon).", "Together these used 38 vCPU-minutes."]}}